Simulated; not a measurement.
{"formula": "KBi3O4Cl2", "space_group": "Amm2", "property": "electric field gradients and quadrupole couplings", "method": {"name": "r²SCAN", "program": "dft", "known_error": "In our tests on 74 crystals, 83 quadrupole couplings of various elements lay typically 10% from the measured ones, and within 25% four times in five, though small ones can be far off."}, "notes": ["The gradients are for atoms at rest. Vzz is the tensor's principal value of largest size. A coupling is the size of eQVzz/h, for the isotope's tabulated quadrupole moment Q (Stone, IAEA, INDC(NDS)-0833, 2021, and for Bi arXiv:2503.19488). A site's number counts its element's sites in the structure's order. The gradients are calculated with harder PAW data than usual, which can change the gradients at elements other than Bi by about a tenth.", "Spin–orbit coupling is left out, which can move the gradients at and beside Bi. In our tests it moved some heavy elements' by next to nothing, and Bi's in Bi₂Se₃ by over half.", "The remaining notes are on the crystal's structure and ground state.", "With spin–orbit coupling a gap in r²SCAN is usually too narrow, so it needn't be nearer the real one than the gap without."], "values": {"sites": {"K": {"Vzz_1e21_V_per_m2": 0.52, "asymmetry": 0.13, "isotope": "39K", "quadrupole_coupling_size_MHz": 0.764, "highest_NQR_line_MHz": 0.383}, "Bi1": {"Vzz_1e21_V_per_m2": -25.3, "asymmetry": 0.58, "Vzz_axis": "along c", "isotope": "209Bi", "quadrupole_coupling_size_MHz": 258, "highest_NQR_line_MHz": 41.8}, "Bi2": {"Vzz_1e21_V_per_m2": -46.7, "asymmetry": 0.01, "Vzz_axis": "along c", "isotope": "209Bi", "quadrupole_coupling_size_MHz": 477, "highest_NQR_line_MHz": 79.5}, "Bi3": {"Vzz_1e21_V_per_m2": -22.0, "asymmetry": 0.66, "Vzz_axis": "along c", "isotope": "209Bi", "quadrupole_coupling_size_MHz": 224, "highest_NQR_line_MHz": 36.0}, "O": {"Vzz_1e21_V_per_m2": -7.72, "asymmetry": 0.18, "isotope": "17O", "quadrupole_coupling_size_MHz": 4.78, "highest_NQR_line_MHz": 1.42}, "Cl1": {"Vzz_1e21_V_per_m2": -0.57, "asymmetry": 0.53, "isotope": "35Cl", "quadrupole_coupling_size_MHz": 1.13, "highest_NQR_line_MHz": 0.593}, "Cl2": {"Vzz_1e21_V_per_m2": -0.77, "asymmetry": 0.21, "isotope": "35Cl", "quadrupole_coupling_size_MHz": 1.53, "highest_NQR_line_MHz": 0.768}}}, "structure": {"cell": {"a": 5.561, "b": 5.552, "c": 12.744}, "sites": [["K", "2a", 0, 0, 0], ["Bi", "2a", 0, 0, 0.2806], ["Bi", "2b", 0.5, 0, 0.4537], ["Bi", "2b", 0.5, 0, 0.7787], ["O", "8f", 0.2607, 0.2393, 0.3641], ["Cl", "2a", 0, 0, 0.633], ["Cl", "2b", 0.5, 0, 0.1209]], "relaxed_in": "r²SCAN", "starting_structure": "a calculated one, made by putting other elements into a structure from the Materials Project or the Crystallography Open Database and relaxing it with the learned potential PET-OMat"}, "ground_state": {"method": "r²SCAN", "program": "dft", "energy_above_hull_meV_per_atom": 9, "magnetic_order": "none"}, "notes_on_the_results": {"notes": ["By Löwdin's projections, Bi1's p orbital along the axis of Vzz holds 0.67 electrons, and the two across it 0.53 each on average; Bi2's p orbital along the axis of Vzz holds 0.73 electrons, and the two across it 0.52 each on average; Bi3's p orbital along the axis of Vzz holds 0.65 electrons, and the two across it 0.53 each on average. These counts move charge from anions to cations, so they compare only between sites with like neighbours, and to about 0.03 electron. In our tests such counts followed large changes of a gradient, but not always those of about 10%.", "The remaining notes are on the crystal's structure and ground state.", "The crystal lies 9 meV per atom above another structure of this formula, one built by analogy with a form of LiBi₃O₄Cl₂, in space group Cmcm.", "Without spin–orbit coupling, a wide gap in r²SCAN of an oxide of Bi is typically within about 10% of the measured edge of absorption."]}, "run_times": {"this_property": ["r²SCAN single point with electric field gradients (10 atoms, 200 k-points, 800 eV cutoff): 66 s on 4 vCPUs (Intel Xeon).", "r²SCAN single point (10 atoms, 200 k-points): 34 s on 4 vCPUs (Intel Xeon).", "Together these used 6.7 vCPU-minutes."]}}